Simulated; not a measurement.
{"formula": "La21Fe8C12Sb7", "space_group": "Fm-3m", "property": "magnetic moments under pressure", "method": {"name": "r²SCAN, from cells of slightly less and more volume with the shape and atoms relaxed, at 0 K", "program": "dft", "known_error": "In our tests of r²SCAN on three strongly magnetic metals, the net moment's fall with pressure was within 12% of the measured one in two of them, but three times too small in YFe₂, and in 29 crystals whose d ln m/d ln V was 1 or more, another meta-GGA found no magnetic order in half, and typically differed by a factor of two in the rest."}, "notes": ["The values leave out spin–orbit coupling.", "The remaining notes are on the crystal's structure and ground state.", "r²SCAN puts the magnetic metals Cr, Fe and Co too low in energy beside many of their compounds, so one that has been made can seem unstable, most of all where that element is among its competing phases.", "r²SCAN can give a metal moments that are too large, or that the real one lacks, and can choose the wrong order."], "caution": "The crystal's structure or ground state is in some doubt; see the notes after the results.", "values": {"log_moment_slope_with_log_volume": 1.99, "hydrostatic_bulk_modulus_GPa": 60.6}, "structure": {"cell": {"a": 16.534}, "sites": [["La", "4a", 0, 0, 0], ["La", "32f", 0.367, 0.367, 0.367], ["La", "48h", 0, 0.1722, 0.1722], ["Fe", "32f", 0.1953, 0.1953, 0.1953], ["C", "48g", 0.1096, 0.25, 0.25], ["Sb", "4b", 0.5, 0.5, 0.5], ["Sb", "24e", 0.2724, 0, 0]], "relaxed_in": "r²SCAN", "starting_structure": "a measured one from the Crystallography Open Database"}, "ground_state": {"method": "r²SCAN", "program": "dft", "energy_above_hull_meV_per_atom": 30, "magnetic_order": "antiferromagnetic"}, "notes_on_the_results": {"notes": ["With 2% less and more volume (steps of 0.02 in ln V), and the shape and atoms relaxed, in the same magnetic order, the pressure changes by +1.27 and −1.15 GPa, which is a bulk modulus of 60.6 GPa.", "The integral of the spin density's size, which is 0.48 μB per atom, changes by −3.94% when squeezed and by +4.03% when stretched, so d ln m/d ln V is 1.99.", "The remaining notes are on the crystal's structure and ground state.", "In its magnetic order, a distortion shifts atoms by up to 0.02 Å, which is averaged out in the structure that is given."]}, "run_times": {"this_property": ["r²SCAN relaxation in a fixed cell, 5 runs (96 atoms, 36 k-points, spin-polarised): from 12 min (3 steps) to 25 min (5 steps) on 16 vCPUs (AMD EPYC), summing to 94 min."]}}